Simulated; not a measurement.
{"formula": "Ba3Ga2GeSi", "space_group": "Imm2", "property": "Bader charges", "method": {"name": "r²SCAN, with Bader's analysis of the density", "program": "our DFT code", "known_error": "In our tests on over 100 crystals, our DFT code's and VASP's mean charges of an element differed by 0.01 e in the median, and by about 0.3 e at most, in perchlorates, where our DFT code's match a calculation with all the electrons."}, "notes": ["A Bader charge is not an oxidation state: in a salt it's usually smaller, and in an alloy it also counts how the atoms share the space.", "Our own script averages the atoms' charges, and gives any maximum of the density on a bond between two like atoms of a non-metal or metalloid to those atoms.", "Electrons between the atoms, as in an electride, count as an atom's unless the density has a maximum there."], "structure": {"cell": {"a": 4.298, "b": 5.09, "c": 19.783}, "sites": [["Ba", "2a", 0, 0, 0], ["Ba", "2a", 0, 0, 0.3652], ["Ba", "2b", 0, 0.5, 0.682], ["Ga", "2b", 0, 0.5, 0.1189], ["Ga", "2b", 0, 0.5, 0.2441], ["Ge", "2a", 0, 0, 0.8159], ["Si", "2a", 0, 0, 0.5505]], "relaxed_in": "r²SCAN", "starting_structure": "a calculated one from the Open Quantum Materials Database"}, "values": {"mean_charges_e": {"Ba": 1.17, "Ga": -0.45, "Ge": -1.32, "Si": -1.29}, "mean_basin_volumes_Å3": {"Ba": 30.9, "Ga": 25.1, "Ge": 37.0, "Si": 36.5}}, "ground_state": {"method": "r²SCAN", "program": "our DFT code", "energy_above_hull_meV_per_atom": 0, "magnetic_order": "none"}, "run_times": {"this_property": ["Our DFT code, r²SCAN single point with Bader charges (7 atoms, 480 k-points): 43 s on 4 vCPUs (AMD EPYC)."]}}